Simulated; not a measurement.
{"title": "Cl₂ splitting its Cl–Cl bond, from starts over InCl and As, on bare In₀.₅Ga₀.₅As(110) (after 1 Cl₂)", "sort": "a cation's further halogenation", "process": "chemical etching, by neutral molecules or atoms in a vacuum, with no ions, light or solvent", "equation": "*InCl + Cl₂(g) → *InCl–Cl + Cl (on 1 As), where Cl63 is shared with In53", "notation": "A star marks an atom that is bound to the rest of the solid, a dot a dangling bond, and (g) one molecule or atom in the gas. A cation is written with every halogen that touches it, shared ones included, and without its other anions, so that isn't its valence.", "surface": "bare In₀.₅Ga₀.₅As(110). The surface had already been through *In + *As + Cl₂(g) → *In–Cl + *As–Cl. Each earlier step gave the lowest such product that a search found, whatever its barrier.", "molecules": ["Cl₂, chlorine"], "series": [{"series": "A molecule parts over two of the surface's atoms (the etchant: Cl₂; the proton's relay: none; the earlier steps: 1 × Cl₂ on one cation; the atoms to which its halves are drawn: a cation and As)", "what_changes": "the surface and its site", "here": "bare In₀.₅Ga₀.₅As(110); In and As"}, {"series": "A molecule parts over two of the surface's atoms (the etchant: Cl₂; the proton's relay: none; the surface: bare In₀.₅Ga₀.₅As(110); the atoms to which its halves are drawn: In and As; the earlier steps' gas: Cl₂)", "what_changes": "the number of earlier steps on that atom", "here": "1"}, {"series": "A molecule parts over two of the surface's atoms (the etchant: X₂; the proton's relay: none; the surface: bare In₀.₅Ga₀.₅As(110); the earlier steps: 1 × X₂ on one In; the atoms to which its halves are drawn: In and As)", "what_changes": "the halogen X", "here": "Cl"}], "method": {"slab": "The slab was cut from the bulk crystal, with 5 atomic layers and a bare, relaxed back. The lowest 2 are held. For this record DFT relaxed all but the 24 held atoms of the slab's 62 (Ga₁₅In₁₅As₃₀Cl₂), in a periodic cell of 10.16 by 14.35 Å at 90° (1.46 nm²) that is 27.5 Å high. The cell's sides and the held atoms' places were set beforehand, with our DFT code, another plane-wave PAW code.", "dft": "Plane-wave PAW DFT in VASP 6.6.1, with a cutoff of 500 eV, a 2×2 mesh of k-points shifted from Γ by 0.5 and 0.5 of a step, Gaussian smearing of 0.01 eV and a dipole correction. Each gas is one molecule in a box, at the same cutoff. The PAW datasets are VASP's As_GW, As_d, Cl_h, Ga_d and In_d, whose projectors are applied in real space on slabs. Of an element's two, the one with the d shell as valence is for its atoms in the bonds that the search named, those that leave, those bound to N, O or F before the step, and a gas's. Structures were converged on r²SCAN+rVV10's own forces, to 0.045 eV/Å unless a doubt says otherwise, by our optimiser, in which a learned potential only chooses the next point. Each energy is then a single point from a fresh start, with its total moment held at a whole number. Where a closed shell on a slab had orbitals that polarise easily, or a narrow gap, a start with opposed moments was tried too, and a triplet if that won, if the gap was narrow or, in r²SCAN+rVV10, if one atom had filled and empty levels close together. A molecule with a small gap was tried at other total moments. Other methods began from r²SCAN+rVV10's moments, and on a slab kept an open shell's total. The lowest state is given, and that search can miss a lower one. The values in HSE06-D3(BJ), rev-vdW-DF2 and RPBE are such single points on r²SCAN+rVV10's structures, and not those methods' own minima or saddles. RPBE has no dispersion term, so can put a state that dispersion binds, as it does a large adsorbed molecule, far too high. Short launches in RPBE start each run, seed its spins, and print the charges of r²SCAN+rVV10's orbitals, which they then hold still. Their energies and forces, of which VASP can warn, aren't used. HSE06's exact exchange is on VASP's coarser grid (PRECFOCK = Fast), which by an estimate puts about 1% of such cases off by 0.02 to 0.05 eV, or over 10% of a small value.", "search": "Paths were searched with the potential PET-MAD (PET-MAD-S 1.6, learned from r²SCAN without spin), with D3(BJ) added. From 4 choices of reacting atoms it relaxed 112 poses with the bonds half made, tried to climb from 16 of them to saddles, and drove the bonds from 10 other starts, and found 19 paths, repeats included. The choices were of these sorts: over two bonded atoms; over two atoms that aren't bonded. One of the lowest paths was then tried in DFT. Each saddle has a negative curvature in DFT, and was followed down on both sides. A lower path, or another reaction altogether, may exist. Any barrier between the gas and the path's start wasn't searched for in DFT. Beside those counts, a second search from 40 new starts, with another learned potential, offered DFT no further path.", "zero_point_terms": "They are harmonic, from the vibrations of 9 atoms at and around the reacting bonds, with all the others held. DFT's are from central differences of 0.03 Å, which soften the turning of an X–H, so that a free H₂'s or HF's reads up to about 200i cm⁻¹. "}, "known_errors": ["This sort of step hasn't been checked against measurements. Where 17 saddles from the same search were set against experiments, mostly for small molecules on silicon and metals, r²SCAN+rVV10's energy from the gas was off by 0.38 eV on average (70% of their mean size), and too low in 16. These checks, and any counts of repeated searches, are from calculations in our DFT code, another code. The quickest 26 of 28 steps that were searched afresh in both codes had the same sort of outcome, though in one a search found only a part of the path. Their r²SCAN+rVV10 barriers and other energies differed by a mean 0.018 eV (under 2%), and by at most 0.05 eV but for two reaction energies (0.13 and 0.28 eV), whose searches probably found different products. The other 2 weren't compared.", "In a random 44 steps with a whole barrier, a harder search from another seed moved that by a mean 0.04 eV (3%), and lowered no highest saddle by over 0.05 eV, but in two it found only a barrier 0.3 or 0.5 eV (5 or 48%) higher. Of eight with a partial or stray path, it lowered one by 1.05 eV (75% of those barriers' mean). Of 11 with no barrier, it gave a saddle in one. ", "Energies are electronic ones, extrapolated to no smearing, with no zero-point, thermal or entropy terms and no spin–orbit coupling. They hold for this slab and coverage, and the slab's size wasn't varied for this case.", "A surface that earlier steps prepared may not be in its lowest form. "], "doubts": ["In this step both of the molecule's halves form new bonds. A step in which one atom is taken and the rest escapes as a radical wasn't searched, and may be easier.", "The alloy is modelled as ordered, with alternate cube planes of In and Ga, so that the two alternate along the face's chains.", "Some of these results are doubtful; see the notes after them."], "reacting_bonds": {"mechanism_searched": "The molecule's Cl goes to In. Its other Cl is drawn towards As, but may end elsewhere.", "site_and_mechanism": "over two bonded atoms", "bonds_to_form": ["In52–Cl63"], "bonds_to_break": ["Cl63–Cl64"], "pairs_that_the_search_drew_together": ["As60–Cl64"], "bonds_free_to_break_or_stay": ["In52–As60"]}, "outcome": "One saddle was found on the path. On its path the gas has already split at other atoms by the path's start, at -2.78 eV in r²SCAN+rVV10, and the way on to the named cation is uphill.", "values": [{"quantity": "barrier, for a later part of the step", "definition": "The energy of the saddle less that of the path's start.", "eV": {"r²SCAN+rVV10": 0.34, "HSE06-D3(BJ)": 0.46, "rev-vdW-DF2": 0.24, "RPBE": 0.41}, "agreement": "The slab's 3 methods with dispersion span 0.22 eV, or 65% of r²SCAN+rVV10's value.", "zero_point_term_to_add_eV": {"r²SCAN+rVV10": -0.01}}, {"quantity": "saddle's energy from the gas, for a later part of the step", "definition": "The energy of the saddle less that of the reactants apart. It's negative where the saddle lies below the gas's level.", "eV": {"r²SCAN+rVV10": -2.44, "HSE06-D3(BJ)": -2.34, "rev-vdW-DF2": -2.25, "RPBE": -1.51}, "agreement": "The slab's 3 methods with dispersion agree on the sign, and span 0.19 eV, or 8% of r²SCAN+rVV10's value. RPBE, without dispersion, has the same sign as r²SCAN+rVV10.", "zero_point_term_to_add_eV": {"r²SCAN+rVV10": 0.02}}, {"quantity": "reverse barrier, for a part of the step", "definition": "The energy of the saddle less that of the path's end.", "eV": {"r²SCAN+rVV10": 0.04, "HSE06-D3(BJ)": -0.01, "rev-vdW-DF2": 0.07, "RPBE": 0.14}, "agreement": "The slab's 3 methods with dispersion lie on both sides of zero, and span 0.08 eV.", "zero_point_term_to_add_eV": {"r²SCAN+rVV10": 0.0}}, {"quantity": "reaction energy", "definition": "The energy of the path's end less that of the reactants apart. It's negative where the step releases energy. The product is the minimum in which this path ends, and may not be the lowest.", "eV": {"r²SCAN+rVV10": -2.48, "HSE06-D3(BJ)": -2.33, "rev-vdW-DF2": -2.32, "RPBE": -1.65}, "agreement": "The slab's 3 methods with dispersion agree on the sign, and span 0.16 eV, or 6% of r²SCAN+rVV10's value. RPBE, without dispersion, has the same sign as r²SCAN+rVV10.", "zero_point_term_to_add_eV": {"r²SCAN+rVV10": 0.02}}], "notes": ["A separate search over sites and conformers found no product of this equation alone that lies more than 0.05 eV below this path's.", "In the potential, 1 of the 19 paths that were found reached the product with no saddle.", "No rate is given, since the barrier or the vibrations that were calculated don't support one."], "states": {"about": "All of these are r²SCAN+rVV10's, unless a key names another method. An atom's number is its place in the cell, and a bonded neighbour is any atom within about 1.3 times the sum of the covalent radii, which at a saddle can be a mere contact. Energies count from the surface before the step, with any arriving gas far away. An imaginary wavenumber is from DFT's curvature along a direction that the optimiser's model gave, so its size is roughly a lower limit. A slab's gap and edges are those of the whole thin slab at its k-points, surface states and underside included, so they aren't the material's own. Those points omit Γ, so they can overstate even the slab's gap, and serve only to compare states. Where a molecule has no bound empty level, its LUMO is a state of its box. The dipole is the whole cell's, and is positive where its positive end is on top. Bader's charges are from VASP's smooth valence density, in basins that critic2 found, and in tests lay up to 0.23 e from those of our DFT code (about 6% of Si's, and 10% of H's). ", "in_order": [{"state": "the surface before the step", "is": "a minimum", "lengths_Å": {"In52–As60": 2.59}, "bonded_neighbours_Å": {"In52": "Cl61 2.37, As60 2.59, As37 2.63, As49 2.77", "As60": "Ga57 2.42, In52 2.59, In41 2.63"}, "bader_charges_e": {"In52": 0.99, "As60": -0.6}, "gap_eV": {"r²SCAN+rVV10": 1.65, "HSE06-D3(BJ)": 2.03}, "band_edges_from_the_vacuum_eV": {"r²SCAN+rVV10": {"highest_filled": -5.87, "lowest_empty": -4.22}, "HSE06-D3(BJ)": {"highest_filled": -6.04, "lowest_empty": -4.01}}, "dipole_e_Å": -0.38}, {"state": "the arriving gas", "is": "a molecule of Cl₂", "lengths_Å": {"Cl63–Cl64": 1.99}, "bonded_neighbours_Å": {"Cl63": "Cl64 1.99", "Cl64": "Cl63 1.99"}, "bader_charges_e": {"Cl63": 0.0, "Cl64": 0.0}, "homo_lumo_gap_eV": {"r²SCAN+rVV10": 3.5, "HSE06-D3(BJ)": 4.8}}, {"state": "the adsorbed complex", "is": "a minimum off the path, the lowest that was found with the gas whole, which may lie at another site", "energy_eV": -0.81, "lengths_Å": {"Cl63–Cl64": 2.32, "Cl64–Ga55": 2.36, "Cl63–Cl61": 2.27}, "other_bonds_since_the_reactants": "Ga55–Cl64 and Cl61–Cl63 formed"}, {"state": "the path's start", "is": "a minimum", "energy_eV": -2.78, "lengths_Å": {"In52–Cl63": 5.07, "Cl63–Cl64": 3.51, "As60–Cl64": 2.18, "In52–As60": 2.68}, "bonded_neighbours_Å": {"In52": "Cl61 2.35, As37 2.65, As49 2.67, As60 2.68", "As60": "Cl64 2.18, Ga57 2.48, In41 2.67, In52 2.68", "Cl63": "In53 2.38", "Cl64": "As60 2.18"}, "bader_charges_e": {"In52": 1.05, "As60": -0.11, "Cl63": -0.62, "Cl64": -0.44, "sum over the atoms from the gas": -1.06}, "gap_eV": {"r²SCAN+rVV10": 1.63, "HSE06-D3(BJ)": 2.02}, "dipole_e_Å": -0.75, "other_bonds_since_the_reactants": "In53–Cl63 formed"}, {"state": "the saddle", "is": "a saddle", "energy_eV": -2.44, "lengths_Å": {"In52–Cl63": 2.8, "Cl63–Cl64": 3.34, "As60–Cl64": 2.21, "In52–As60": 2.66}, "angles_deg": {"Cl64–Cl63–In52": 77, "As60–In52–Cl63": 86}, "bonded_neighbours_Å": {"In52": "Cl61 2.34, Cl63 2.80, As49 2.63, As60 2.66", "As60": "Cl64 2.21, Ga57 2.51, In52 2.66, In41 2.67", "Cl63": "In53 2.58, In52 2.80", "Cl64": "As60 2.21"}, "bader_charges_e": {"In52": 1.18, "As60": -0.1, "Cl63": -0.65, "Cl64": -0.47, "sum over the atoms from the gas": -1.12}, "gap_eV": {"r²SCAN+rVV10": 1.52, "HSE06-D3(BJ)": 1.89}, "dipole_e_Å": -0.54, "other_bonds_since_the_reactants": "In53–Cl63 formed, and As37–In52 parted"}, {"state": "the path's end", "is": "a minimum", "energy_eV": -2.48, "lengths_Å": {"In52–Cl63": 2.55, "Cl63–Cl64": 3.44, "As60–Cl64": 2.23, "In52–As60": 2.68}, "bonded_neighbours_Å": {"In52": "Cl61 2.33, Cl63 2.55, As49 2.65, As60 2.68", "As60": "Cl64 2.23, Ga57 2.55, In41 2.68, In52 2.68", "Cl63": "In52 2.55, In53 2.63", "Cl64": "As60 2.23"}, "bader_charges_e": {"In52": 1.23, "As60": -0.12, "Cl63": -0.62, "Cl64": -0.48, "sum over the atoms from the gas": -1.1}, "gap_eV": {"r²SCAN+rVV10": 1.51, "HSE06-D3(BJ)": 1.87}, "dipole_e_Å": -0.51, "other_bonds_since_the_reactants": "In53–Cl63 formed, and As37–In52 parted"}]}, "structures": {"about": "Positions in Å of the reacting groups and the atoms that hold them, with the vacuum along +z. The minima and saddles are r²SCAN+rVV10's. The slab is periodic in its plane, so two bonded atoms may be printed a cell apart.", "the path's start": "As37 -0.79 -1.21 12.56; In41 3.39 1.16 12.53; As49 -0.91 2.40 14.37; In52 0.00 -0.07 14.81; In53 3.51 4.90 14.75; Ga57 3.92 -2.50 14.07; As60 2.64 -0.43 14.54; Cl61 -0.87 -1.08 16.75; Cl63 2.76 3.74 16.69; Cl64 3.77 0.41 16.21", "the saddle": "As37 -0.62 -0.97 12.84; In41 3.42 1.10 12.42; As49 -1.00 2.60 14.39; In52 0.62 0.77 15.37; In53 3.34 4.72 14.56; Ga57 4.02 -2.55 14.07; As60 2.89 -0.36 14.59; Cl61 -0.24 -0.19 17.33; Cl63 2.22 2.96 16.07; Cl64 4.42 0.45 15.96", "the path's end": "As37 -0.64 -0.96 12.83; In41 3.43 1.09 12.44; As49 -0.92 2.52 14.46; In52 0.95 1.19 15.78; In53 3.44 4.81 14.52; Ga57 4.00 -2.51 14.08; As60 2.88 -0.29 14.66; Cl61 0.27 0.32 17.84; Cl63 2.40 3.21 16.33; Cl64 4.52 0.54 15.92"}, "notes_on_the_results": {"doubts": ["At the path's start Cl63–Cl64 parted already. No saddle was located for that, and one may lie higher.", "One of the potential's lowest adsorbed complexes reacted as DFT relaxed it, by this step or another, so there may be a way with no barrier."]}, "run_times": ["search for the lowest product with the learned potential PET-MAD and D3(BJ), 2 runs (62 to 64 atoms): 120 to 128 s each on 16 vCPUs (AMD EPYC, Intel Xeon).", "r²SCAN+rVV10 relaxation in VASP, with the learned potential PET-MAD choosing the steps, 9 runs (60 to 64 atoms): 693 to 3,384 s each on 32 vCPUs (AMD EPYC, Intel Xeon).", "r²SCAN+rVV10 single point in VASP, after a rough start in RPBE, 12 runs (60 to 64 atoms): 1,384 to 4,749 s each on 32 vCPUs (AMD EPYC, Intel Xeon).", "r²SCAN+rVV10 relaxation of a molecule in VASP, with the learned potential PET-MAD choosing the steps (2 atoms): 92 s on 8 vCPUs (AMD EPYC).", "r²SCAN+rVV10 single point of a molecule in VASP, after a rough start in RPBE (2 atoms): 130 s on 8 vCPUs (AMD EPYC).", "relaxations with the learned potential PET-MAD and D3(BJ) (62 atoms): 73 s on 8 vCPUs (Intel Xeon).", "search for the step's paths with the learned potential PET-MAD and D3(BJ) (64 atoms): 958 s on 16 vCPUs (Intel Xeon).", "starts for a second search with the learned potential PET-MAD and D3(BJ) (64 atoms): 186 s on 8 vCPUs (Intel Xeon).", "searches for saddles and their ends with a learned potential, and not DFT (64 atoms): 68 s on one shared H100.", "r²SCAN+rVV10 search for saddles and their ends in VASP, with the learned potential PET-MAD choosing the steps, 3 runs (64 atoms): 21,961 to 35,398 s each on 32 vCPUs (AMD EPYC, Intel Xeon).", "rev-vdW-DF2 single point of a molecule in VASP, after a rough start in RPBE (2 atoms): 137 s on 8 vCPUs (AMD EPYC).", "RPBE single point of a molecule in VASP, after a rough start in RPBE (2 atoms): 50 s on 8 vCPUs (AMD EPYC).", "HSE06-D3(BJ) single point of a molecule in VASP, after a rough start in RPBE (2 atoms): 31 s on 8 vCPUs (AMD EPYC).", "rev-vdW-DF2 single point in VASP, after a rough start in RPBE, 4 runs (62 to 64 atoms): 1,067 to 1,664 s each on 32 vCPUs (AMD EPYC, Intel Xeon).", "RPBE single point in VASP, after a rough start in RPBE, 4 runs (62 to 64 atoms): 619 to 789 s each on 32 vCPUs (Intel Xeon).", "HSE06-D3(BJ) single point in VASP, after a rough start in RPBE, 4 runs (62 to 64 atoms): 6,748 to 19,445 s each on 32 vCPUs (AMD EPYC, Intel Xeon).", "r²SCAN+rVV10 force constants by finite differences in VASP, 4 runs (62 to 64 atoms): 10,341 to 18,892 s each on 32 vCPUs (AMD EPYC, Intel Xeon).", "r²SCAN+rVV10 force constants by finite differences in VASP (2 atoms): 271 s on 8 vCPUs (AMD EPYC)."]}